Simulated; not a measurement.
{"material": "amorphous SiO₂/largely crystalline HfO₂ with an oxide layer of Ac, at 10.9×10¹⁴ cations/cm²", "family": "thinner and thicker dipole layers between amorphous silica and largely crystalline hafnia", "design": {"dopant": "Ac", "codopant": null, "share": 50, "cations": 12}, "added_cations_1e14_per_cm2": {"Ac": 10.88}, "method": "Learned potentials made this structure. NEP89 quenched the two films, and PET-MAD relaxed them, and then, with every mass set to 25 u, melted the middle of the stack at 5000 K, held it at 3200 K for 4.5 ps, cooled it to 1400 K in 9 ps and then to 100 K, and relaxed it. r²SCAN at 500 eV (PAW, Γ point, dipole correction) then relaxed it for up to 12 steps, towards 0.12 eV/Å. Atoms tagged 0 stayed where the potentials put them, and those tagged 2 moved as one body. The undoped stacks' and crystalline oxides' values were calculated beforehand in the DFT code, with the same PAW files. A threshold shift is the vacuum step of a blank, which is the same stack with a layer of HfO₂, less this stack's. The blank's layer has as many cations as this one. What HSE06 adds to the blank is taken from a blank with eight. No cell was tested for whether bonds still join the silica to the hafnia.", "check_against_measurements": "At this dose the method failed its check. With La, Al and Y, mean shifts from the blank were 0.37 V off, where predicting no shift gives 0.29, though the three came out in the measured order. From the stack with no layer, which wasn't the check's zero, they were 0.20 V off. The measured values were interpolated or scaled from other doses, and the other elements and quantities are unchecked at this one. No measured shift was compared for Ac.", "limits": "There is no silicon channel, gate metal or fixed charge, and the layer was put at the interface by hand. The potentials have no explicit long-range electrostatics. PET-MAD's energies favour large dipoles more than r²SCAN's do, so it probably exaggerates differences between layers. The slab's free faces can set its gap. The melt's height is fixed by an assumed volume for each oxide, which the added thickness mostly repeats.", "note": "This is one small glass. Its step scatters from glass to glass by 0.6 to 1.2 V, depending on the layer, so only the mean of many is a prediction. A state's shares are as the DFT code divides it among the atoms, and another division would give other shares.", "zero_of_the_shifts": "The blank only adds HfO₂ to HfO₂, which should shift nothing, yet its vacuum step lies 0.41 ± 0.05 V from that of the stack with no layer, for an unknown cause. So the zero of these shifts is unsure by about that much, and those from the blank were mostly more negative than the measured ones.", "threshold_shift_of_all_cells_V": {"mean": -0.761, "standard_error": 0.081, "cells": 127, "mean_from_the_stack_with_no_layer": -0.349}, "r2SCAN": {"vacuum_step_hafnia_less_silica_eV": -1.441, "slab_gap_eV": 4.11, "highest_filled_state_shares": {"O": 0.88, "Si": 0.0, "Hf": 0.0, "Ac": 0.12}, "lowest_empty_state_shares": {"O": 0.41, "Si": 0.0, "Hf": 0.59, "Ac": 0.0}, "threshold_shift_V": -0.583, "largest_force_left_eV_per_angstrom": 0.104, "dopants": {"Ac": {"effective_coordination_number": 5.99, "oxygen_bond_angstrom": 2.556, "share_of_its_oxygens_on_Si": 0.58, "share_of_its_oxygens_on_Hf": 0.4}}, "Si_O_Si_bridges": 37, "oxygens_on_one_Si": 22, "O_O_bonds": 0}, "structure_from_the_learned_potentials": {"cell_angstrom": [10.5, 10.5, 32.0], "elements": "O Si Si Si O O O Si O O O O O O O Si O O Si Si O O Si O O Si O O Si O Si O Si O Si O O O Si O O O O O Si Si O O O Si O O O O Si O O Si O O O O O Si O Si O Si Si Si O O O O O Hf O Hf O O Hf Hf Hf Hf Hf O O O Hf O O O O Hf O Hf O O O O O O O O O O O O O Hf O Hf Hf O Hf Hf O O O O Hf Hf O O O Hf O O Hf O Hf Hf Hf O O O Hf O O O O Hf O O Ac Ac Ac O Ac O O O O O O Ac O O Ac Ac O O O O O O Ac O O Ac Ac Ac O Ac", "tags": "111010100110101011000100100011101000011111101111011010101000010100111010111121111111212121222221221212221222122122211111211122211122221122122121111111111111111111111111111111", "positions_angstrom": [[7.368, 10.127, 18.426], [6.664, 9.569, 10.654], [0.585, 8.291, 12.366], [6.634, 8.382, 7.655], [5.496, 0.502, 13.664], [3.826, 2.789, 8.97], [7.588, 0.396, 11.022], [9.465, 2.589, 8.423], [0.504, 2.255, 7.959], [3.838, 7.564, 16.934], [7.149, 8.362, 11.615], [0.215, 10.23, 7.916], [5.164, 9.983, 11.182], [9.564, 5.928, 6.235], [3.857, 9.042, 13.427], [0.152, 10.073, 6.281], [4.733, 3.329, 13.472], [8.915, 5.783, 10.358], [8.408, 1.641, 5.986], [4.251, 2.934, 7.43], [5.741, 6.997, 7.657], [1.139, 9.799, 12.264], [5.97, 5.375, 7.578], [7.142, 5.053, 6.514], [1.839, 7.24, 12.513], [5.689, 0.572, 6.248], [8.088, 7.968, 7.112], [10.138, 7.206, 8.546], [1.604, 0.761, 11.767], [5.022, 5.891, 13.213], [1.427, 5.682, 12.074], [8.391, 1.663, 7.621], [5.285, 3.545, 9.714], [6.766, 9.087, 9.097], [2.854, 0.858, 6.294], [1.548, 0.157, 5.622], [4.211, 0.313, 5.578], [1.336, 0.922, 10.177], [10.208, 6.625, 10.041], [9.681, 5.025, 17.566], [0.164, 5.271, 12.932], [8.628, 9.266, 16.099], [4.888, 4.398, 11.038], [4.683, 4.481, 7.131], [8.032, 8.942, 17.53], [5.113, 0.253, 15.323], [3.522, 0.47, 15.54], [9.084, 2.306, 9.975], [3.076, 2.492, 6.369], [7.681, 2.03, 10.761], [1.083, 5.798, 10.474], [6.43, 4.784, 9.014], [2.688, 4.695, 12.47], [9.149, 4.119, 8.026], [8.689, 3.756, 17.523], [2.651, 0.53, 7.904], [10.211, 7.945, 11.061], [9.586, 7.378, 7.012], [9.504, 0.503, 5.587], [8.792, 3.213, 5.587], [6.974, 1.133, 5.397], [3.181, 0.872, 12.224], [6.045, 9.573, 6.742], [4.382, 10.27, 12.581], [5.433, 1.809, 7.285], [8.686, 4.574, 6.532], [0.794, 1.843, 12.716], [10.264, 1.836, 14.035], [4.314, 4.602, 12.579], [1.196, 0.878, 8.538], [7.605, 3.04, 12.012], [10.424, 8.464, 6.115], [8.372, 3.097, 22.747], [10.342, 3.025, 20.722], [1.336, 2.719, 22.883], [0.708, 1.355, 17.3], [10.11, 1.295, 24.788], [3.001, 4.097, 22.463], [1.295, 9.836, 17.238], [10.015, 5.738, 21.192], [4.543, 1.377, 21.172], [10.205, 4.091, 22.44], [9.836, 9.268, 22.512], [6.643, 8.779, 22.378], [6.61, 5.074, 26.176], [1.377, 5.3, 22.807], [4.861, 9.026, 26.54], [4.736, 2.575, 22.927], [4.861, 7.658, 25.07], [4.73, 0.942, 19.221], [3.106, 3.824, 24.59], [6.61, 6.542, 24.782], [10.113, 3.824, 24.593], [10.109, 5.073, 26.179], [3.108, 1.295, 24.785], [1.267, 1.605, 21.077], [4.857, 3.777, 26.541], [1.362, 9.023, 26.542], [10.494, 8.489, 20.821], [10.109, 6.543, 24.786], [2.721, 0.208, 21.457], [1.362, 3.776, 26.553], [1.359, 0.966, 26.603], [8.36, 0.969, 26.602], [6.837, 5.362, 21.293], [8.356, 6.221, 26.6], [6.617, 3.822, 24.593], [4.861, 0.967, 26.595], [5.022, 5.514, 19.094], [4.86, 2.408, 25.069], [6.617, 9.071, 24.587], [0.564, 8.966, 18.915], [1.359, 7.658, 25.067], [1.359, 6.22, 26.6], [8.36, 7.66, 25.068], [1.308, 6.734, 21.259], [6.995, 7.642, 17.581], [0.752, 1.274, 15.235], [6.264, 2.492, 20.851], [1.44, 8.115, 22.844], [10.11, 10.32, 26.173], [3.336, 9.064, 22.453], [9.709, 3.274, 14.512], [3.416, 7.978, 20.77], [3.112, 6.544, 24.786], [6.612, 10.323, 26.172], [10.112, 9.072, 24.586], [8.374, 7.832, 22.942], [6.443, 3.808, 22.447], [4.88, 7.749, 22.932], [1.359, 2.411, 25.076], [8.362, 2.412, 25.074], [3.109, 10.319, 26.172], [8.365, 3.778, 26.551], [10.403, 0.576, 22.044], [4.746, 5.077, 22.549], [3.109, 5.072, 26.177], [6.613, 1.294, 24.782], [5.14, 10.202, 22.129], [4.862, 6.22, 26.603], [8.363, 9.026, 26.543], [4.845, 6.318, 20.934], [3.109, 9.071, 24.585], [8.037, 10.097, 21.788], [2.921, 2.788, 14.959], [9.854, 5.792, 15.05], [8.451, 1.423, 20.265], [9.313, 8.33, 18.389], [5.648, 6.493, 15.673], [0.494, 0.624, 19.321], [1.5, 6.398, 15.858], [1.388, 7.197, 19.141], [5.705, 9.32, 15.737], [2.867, 5.464, 20.79], [7.5, 4.048, 16.403], [7.169, 2.671, 14.315], [10.278, 8.231, 13.775], [9.421, 2.285, 17.442], [7.976, 9.191, 13.873], [2.277, 8.642, 15.225], [6.287, 2.323, 9.943], [5.808, 1.543, 16.042], [8.948, 0.926, 13.82], [4.303, 4.4, 16.363], [6.251, 7.897, 20.554], [7.643, 6.661, 14.13], [8.226, 6.214, 19.598], [7.814, 3.68, 18.909], [2.039, 2.75, 17.303], [5.476, 3.141, 18.15], [2.538, 5.55, 17.821], [5.05, 9.088, 18.561], [3.029, 2.762, 20.843], [7.192, 5.936, 11.736]]}, "structure_after_r2SCAN": {"cell_angstrom": [10.5, 10.5, 32.0], "elements": "O Si Si Si O O O Si O O O O O O O Si O O Si Si O O Si O O Si O O Si O Si O Si O Si O O O Si O O O O O Si Si O O O Si O O O O Si O O Si O O O O O Si O Si O Si Si Si O O O O O Hf O Hf O O Hf Hf Hf Hf Hf O O O Hf O O O O Hf O Hf O O O O O O O O O O O O O Hf O Hf Hf O Hf Hf O O O O Hf Hf O O O Hf O O Hf O Hf Hf Hf O O O Hf O O O O Hf O O Ac Ac Ac O Ac O O O O O O Ac O O Ac Ac O O O O O O Ac O O Ac Ac Ac O Ac", "tags": "111010100110101011000100100011101000011111101111011010101000010100111010111121111111212121222221221212221222122122211111211122211122221122122121111111111111111111111111111111", "positions_angstrom": [[7.228, 9.756, 18.38], [6.637, 9.542, 10.654], [0.501, 8.081, 12.321], [6.634, 8.382, 7.655], [5.421, 0.203, 13.589], [3.826, 2.789, 8.97], [7.547, 0.38, 10.973], [9.465, 2.589, 8.423], [0.504, 2.255, 7.959], [3.772, 7.102, 16.798], [7.073, 8.332, 11.624], [0.215, 10.23, 7.916], [5.093, 9.936, 11.042], [9.564, 5.928, 6.235], [3.792, 8.744, 13.182], [0.152, 10.073, 6.281], [4.628, 3.081, 13.325], [8.782, 5.662, 10.176], [8.408, 1.641, 5.986], [4.251, 2.934, 7.43], [5.741, 6.997, 7.657], [1.073, 9.574, 12.104], [5.97, 5.375, 7.578], [7.142, 5.053, 6.514], [1.74, 7.004, 12.416], [5.689, 0.572, 6.248], [8.088, 7.968, 7.112], [10.138, 7.206, 8.546], [1.545, 0.56, 11.73], [4.901, 5.671, 13.228], [1.32, 5.458, 11.947], [8.391, 1.663, 7.621], [5.297, 3.52, 9.686], [6.766, 9.087, 9.097], [2.854, 0.858, 6.294], [1.548, 0.157, 5.622], [4.211, 0.313, 5.578], [1.327, 0.858, 10.155], [10.108, 6.48, 9.984], [9.577, 4.572, 17.467], [0.031, 5.026, 12.748], [8.694, 9.109, 16.172], [4.874, 4.349, 10.997], [4.683, 4.481, 7.131], [7.962, 8.612, 17.487], [5.047, -0.122, 15.232], [3.453, 0.013, 15.438], [9.093, 2.271, 9.959], [3.076, 2.492, 6.369], [7.668, 1.997, 10.709], [0.982, 5.631, 10.345], [6.43, 4.784, 9.014], [2.597, 4.485, 12.317], [9.149, 4.119, 8.026], [8.595, 3.295, 17.378], [2.651, 0.53, 7.904], [10.058, 7.728, 11.075], [9.586, 7.378, 7.012], [9.504, 0.503, 5.587], [8.792, 3.213, 5.587], [6.974, 1.133, 5.397], [3.107, 0.674, 12.229], [6.045, 9.573, 6.742], [4.317, 10.04, 12.466], [5.433, 1.809, 7.285], [8.686, 4.574, 6.532], [0.727, 1.615, 12.679], [10.16, 1.5, 13.961], [4.215, 4.412, 12.522], [1.196, 0.878, 8.538], [7.556, 3.026, 11.939], [10.424, 8.464, 6.115], [8.226, 2.636, 22.6], [10.244, 2.579, 20.543], [1.192, 2.236, 22.725], [0.597, 0.844, 17.135], [9.959, 0.84, 24.6], [2.848, 3.609, 22.26], [1.275, 9.341, 17.133], [9.847, 5.286, 21.049], [4.383, 0.884, 21.006], [10.05, 3.617, 22.235], [9.677, 8.825, 22.311], [6.501, 8.315, 22.161], [6.459, 4.619, 25.989], [1.23, 4.801, 22.625], [4.71, 8.571, 26.353], [4.586, 2.086, 22.769], [4.71, 7.203, 24.883], [4.525, 0.45, 19.084], [2.955, 3.368, 24.403], [6.459, 6.086, 24.594], [9.962, 3.368, 24.406], [9.958, 4.617, 25.992], [2.957, 0.839, 24.598], [1.117, 1.11, 20.904], [4.706, 3.321, 26.354], [1.212, 8.567, 26.355], [10.511, 8.08, 20.708], [9.958, 6.087, 24.599], [2.567, -0.266, 21.348], [1.211, 3.32, 26.366], [1.208, 0.51, 26.416], [8.209, 0.514, 26.414], [6.696, 4.893, 21.146], [8.205, 5.765, 26.412], [6.466, 3.366, 24.406], [4.71, 0.512, 26.408], [4.936, 5.078, 18.925], [4.709, 1.953, 24.882], [6.466, 8.616, 24.4], [0.492, 8.48, 18.762], [1.208, 7.202, 24.88], [1.208, 5.764, 26.413], [8.21, 7.204, 24.881], [1.157, 6.244, 21.082], [6.963, 7.285, 17.42], [0.622, 0.797, 15.099], [6.102, 2.011, 20.68], [1.336, 7.577, 22.719], [9.959, 9.864, 25.986], [3.187, 8.566, 22.255], [9.688, 2.938, 14.502], [3.258, 7.498, 20.585], [2.961, 6.088, 24.598], [6.461, 9.867, 25.985], [9.961, 8.616, 24.399], [8.22, 7.377, 22.783], [6.299, 3.321, 22.242], [4.742, 7.265, 22.763], [1.208, 1.955, 24.889], [8.211, 1.957, 24.887], [2.958, 9.864, 25.985], [8.214, 3.322, 26.364], [10.24, 0.136, 21.912], [4.597, 4.573, 22.37], [2.958, 4.616, 25.99], [6.462, 0.838, 24.595], [4.992, 9.713, 21.964], [4.711, 5.764, 26.416], [8.212, 8.57, 26.356], [4.72, 5.828, 20.755], [2.958, 8.616, 24.398], [7.908, 9.606, 21.56], [2.827, 2.325, 14.784], [9.764, 5.403, 14.937], [8.321, 0.976, 19.986], [9.166, 7.953, 18.415], [5.606, 5.97, 15.625], [0.359, 0.142, 19.184], [1.443, 5.912, 15.686], [1.167, 6.644, 18.987], [5.705, 8.975, 15.632], [2.738, 4.979, 20.628], [7.421, 3.655, 16.257], [7.042, 2.359, 14.166], [10.287, 8.026, 13.77], [9.317, 1.817, 17.332], [7.91, 8.888, 13.961], [2.273, 8.176, 15.049], [6.307, 2.3, 9.838], [5.708, 1.183, 15.951], [8.823, 0.658, 13.654], [4.175, 3.909, 16.224], [6.111, 7.417, 20.385], [7.594, 6.364, 14.077], [8.078, 5.758, 19.378], [7.689, 3.218, 18.754], [1.903, 2.246, 17.17], [5.33, 2.635, 17.995], [2.406, 5.03, 17.651], [4.918, 8.63, 18.364], [2.877, 2.272, 20.667], [7.123, 5.827, 11.68]]}, "run_times": ["melt and quench of 2 cells with the learned potential PET-MAD, 64 runs (174 atoms): 2,699 to 5,147 s each on 4 vCPUs (AMD EPYC, Intel Xeon).", "r²SCAN relaxation, 128 runs (174 atoms): 419 to 4,135 s each on 16 vCPUs (AMD EPYC, Intel Xeon).", "a step, with no result as it stopped with an error, 8 runs: 7 to 9 s each on 16 vCPUs (AMD EPYC, Intel Xeon)."]}